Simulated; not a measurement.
{"formula": "Ba4CeMn3O12", "space_group": "R-3m", "property": "infrared spectrum", "method": {"name": "r²SCAN+U (U = 1 eV on Ce and 1.7 eV on Mn), from the harmonic vibrations at Γ and the Born charges, with those charges from Berry phases, and with the electronic permittivity in HSE06", "program": "dft", "known_error": "In our tests of r²SCAN on 200 measured infrared and Raman lines of 41 crystals, half of the frequencies were within 1.6% and nine in ten within 7%, soft ones worst, but no intensity was compared with a measurement; none of those tests was on a magnet."}, "notes": ["By symmetry, the optical modes are 7A1g + 9Eg, seen in Raman spectra alone; 8A2u + 10Eu, seen in infrared spectra alone; and 2A1u + 2A2g, seen in neither.", "Only a few kinds of bond are examined in naming a mode's motion, so it may also stretch others.", "The magnetic order has less symmetry than the atoms, and the modes are averaged over its domains, so any splitting that it causes is left out.", "The lines are at their harmonic, transverse frequencies. Stability away from Γ wasn't calculated. Intensities are areas, averaged over directions and for a mole of the formula as it's written. A relative one has the largest as 100, and is null where symmetry forbids the line. Brackets give the direction of the field that is absorbed. Only the main shares of the kinetic energy are given.", "The remaining notes are on the crystal's structure and ground state.", "In our tests on oxides, the gap in r²SCAN with a U missed measured ones by 0.5 eV on average, and was about as often too wide as too narrow.", "r²SCAN+U can choose the wrong magnetic order, or give one to a crystal that really has none."], "caution": "Some of these results are doubtful; see the notes after them.", "values": {"infrared_active_lines": 18, "strongest_line_cm-1": 553, "its_intensity_km_per_mol": 6603, "total_intensity_km_per_mol": 22215, "highest_polar_longitudinal_frequency_cm-1": 746, "lines": [{"frequency_cm-1": 65, "symmetry": "Eg", "relative_intensity": null, "raman_active": true, "kinetic_energy": "O 52%, Ba 38%"}, {"frequency_cm-1": 79, "symmetry": "A1g", "relative_intensity": null, "raman_active": true, "kinetic_energy": "Ba 99%"}, {"frequency_cm-1": 80, "symmetry": "Eu (⊥ c)", "relative_intensity": 0, "raman_active": false, "kinetic_energy": "Ba 74%"}, {"frequency_cm-1": 81, "symmetry": "A2u (∥ c)", "relative_intensity": 7, "raman_active": false, "kinetic_energy": "Ba 49%, O 23%, Mn 17%"}, {"frequency_cm-1": 90, "symmetry": "A2u (∥ c)", "relative_intensity": 0, "raman_active": false, "kinetic_energy": "Ba 95%"}, {"frequency_cm-1": 92, "symmetry": "A1g", "relative_intensity": null, "raman_active": true, "kinetic_energy": "Ba 100%"}, {"frequency_cm-1": 101, "symmetry": "A2g", "relative_intensity": null, "raman_active": false, "kinetic_energy": "O 100%", "motion": "turns Mn₃O₁₂ groups"}, {"frequency_cm-1": 105, "symmetry": "Eg", "relative_intensity": null, "raman_active": true, "kinetic_energy": "Ba 86%"}, {"frequency_cm-1": 118, "symmetry": "Eg", "relative_intensity": null, "raman_active": true, "kinetic_energy": "Ba 74%, O 24%"}, {"frequency_cm-1": 124, "symmetry": "Eu (⊥ c)", "relative_intensity": 13, "raman_active": false, "kinetic_energy": "Ba 56%, O 25%"}, {"frequency_cm-1": 148, "symmetry": "Eu (⊥ c)", "relative_intensity": 11, "raman_active": false, "kinetic_energy": "O 56%, Mn 27%, Ba 16%", "motion": "bends Mn₃O₁₂ groups"}, {"frequency_cm-1": 178, "symmetry": "A1u", "relative_intensity": null, "raman_active": false, "kinetic_energy": "O 100%", "motion": "bends Mn₃O₁₂ groups"}, {"frequency_cm-1": 209, "symmetry": "A2u (∥ c)", "relative_intensity": 14, "raman_active": false, "kinetic_energy": "Ce 69%, O 20%"}, {"frequency_cm-1": 210, "symmetry": "Eu (⊥ c)", "relative_intensity": 23, "raman_active": false, "kinetic_energy": "Ce 51%, O 43%"}, {"frequency_cm-1": 225, "symmetry": "Eg", "relative_intensity": null, "raman_active": true, "kinetic_energy": "O 79%, Mn 21%", "motion": "bends Mn₃O₁₂ groups"}, {"frequency_cm-1": 226, "symmetry": "A2g", "relative_intensity": null, "raman_active": false, "kinetic_energy": "O 100%", "motion": "bends Mn₃O₁₂ groups"}, {"frequency_cm-1": 267, "symmetry": "A1u", "relative_intensity": null, "raman_active": false, "kinetic_energy": "O 100%", "motion": "bends Mn₃O₁₂ groups"}, {"frequency_cm-1": 271, "symmetry": "A1g", "relative_intensity": null, "raman_active": true, "kinetic_energy": "O 50%, Mn 50%", "motion": "bends Mn₃O₁₂ groups"}, {"frequency_cm-1": 279, "symmetry": "Eu (⊥ c)", "relative_intensity": 3, "raman_active": false, "kinetic_energy": "O 70%, Mn 23%", "motion": "bends Mn₃O₁₂ groups"}, {"frequency_cm-1": 323, "symmetry": "A2u (∥ c)", "relative_intensity": 32, "raman_active": false, "kinetic_energy": "O 66%, Mn 33%", "motion": "bends Mn₃O₁₂ groups"}, {"frequency_cm-1": 326, "symmetry": "Eu (⊥ c)", "relative_intensity": 3, "raman_active": false, "kinetic_energy": "Mn 59%, O 38%", "motion": "bends Mn₃O₁₂ groups"}, {"frequency_cm-1": 348, "symmetry": "Eg", "relative_intensity": null, "raman_active": true, "kinetic_energy": "O 99%", "motion": "bends Mn₃O₁₂ groups"}, {"frequency_cm-1": 385, "symmetry": "Eg", "relative_intensity": null, "raman_active": true, "kinetic_energy": "O 51%, Mn 49%", "motion": "stretches Mn–O antisymmetrically"}, {"frequency_cm-1": 398, "symmetry": "A1g", "relative_intensity": null, "raman_active": true, "kinetic_energy": "O 74%, Mn 25%", "motion": "bends Mn₃O₁₂ groups"}, {"frequency_cm-1": 408, "symmetry": "Eu (⊥ c)", "relative_intensity": 0, "raman_active": false, "kinetic_energy": "O 91%", "motion": "bends Mn₃O₁₂ groups"}, {"frequency_cm-1": 421, "symmetry": "A2u (∥ c)", "relative_intensity": 27, "raman_active": false, "kinetic_energy": "Mn 72%, O 25%", "motion": "bends Mn₃O₁₂ groups"}, {"frequency_cm-1": 424, "symmetry": "Eu (⊥ c)", "relative_intensity": 4, "raman_active": false, "kinetic_energy": "O 93%", "motion": "bends Mn₃O₁₂ groups"}, {"frequency_cm-1": 424, "symmetry": "Eg", "relative_intensity": null, "raman_active": true, "kinetic_energy": "O 96%", "motion": "bends Mn₃O₁₂ groups"}, {"frequency_cm-1": 453, "symmetry": "A2u (∥ c)", "relative_intensity": 48, "raman_active": false, "kinetic_energy": "O 76%, Mn 24%"}, {"frequency_cm-1": 522, "symmetry": "Eg", "relative_intensity": null, "raman_active": true, "kinetic_energy": "O 90%", "motion": "stretches Mn–O"}, {"frequency_cm-1": 532, "symmetry": "Eg", "relative_intensity": null, "raman_active": true, "kinetic_energy": "O 98%", "motion": "stretches Mn–O antisymmetrically"}, {"frequency_cm-1": 542, "symmetry": "Eu (⊥ c)", "relative_intensity": 35, "raman_active": false, "kinetic_energy": "O 96%", "motion": "stretches Mn–O antisymmetrically"}, {"frequency_cm-1": 553, "symmetry": "Eu (⊥ c)", "relative_intensity": 100, "raman_active": false, "kinetic_energy": "O 60%, Mn 40%", "motion": "stretches Mn–O"}, {"frequency_cm-1": 571, "symmetry": "A1g", "relative_intensity": null, "raman_active": true, "kinetic_energy": "O 80%, Mn 19%", "motion": "stretches Mn–O"}, {"frequency_cm-1": 608, "symmetry": "A2u (∥ c)", "relative_intensity": 8, "raman_active": false, "kinetic_energy": "O 85%, Mn 15%", "motion": "stretches Mn–O"}, {"frequency_cm-1": 634, "symmetry": "A1g", "relative_intensity": null, "raman_active": true, "kinetic_energy": "O 100%", "motion": "stretches Mn–O symmetrically"}, {"frequency_cm-1": 696, "symmetry": "A2u (∥ c)", "relative_intensity": 8, "raman_active": false, "kinetic_energy": "O 85%", "motion": "stretches Mn–O"}, {"frequency_cm-1": 767, "symmetry": "A1g", "relative_intensity": null, "raman_active": true, "kinetic_energy": "O 94%", "motion": "stretches Mn–O symmetrically"}]}, "structure": {"cell": {"a": 5.815, "c": 28.768}, "sites": [["Ba", "6c", 0, 0, 0.1311], ["Ba", "6c", 0, 0, 0.2816], ["Ce", "3a", 0, 0, 0], ["Mn", "3b", 0, 0, 0.5], ["Mn", "6c", 0, 0, 0.4133], ["O", "18h", 0.1463, 0.8537, 0.4581], ["O", "18h", 0.1558, 0.8442, 0.6218]], "relaxed_in": "r²SCAN+U (U = 1 eV on Ce and 1.7 eV on Mn)", "starting_structure": "a measured one from the Crystallography Open Database"}, "ground_state": {"method": "r²SCAN+U", "program": "dft", "energy_above_hull_meV_per_atom": 0, "magnetic_order": "antiferromagnetic"}, "notes_on_the_results": {"notes": ["The field's k-mesh was a little too coarse. So HSE06's response is corrected by half of the change that PBEsol+U shows from that mesh to a converged one, since HSE06's electronic permittivity changed by about that share in our tests. Uncorrected, the mean electronic permittivity is 4.96. In our tests HSE06's electronic permittivity was 5% below the measured one in MnO, and 7 to 25% below PBEsol+U's in four oxides.", "The Born charges, as means over directions and each element's atoms, are 2.89 for Ba, 6.49 for Ce, 4.03 for Mn and −2.51 for O. A line's dipole needn't follow from the mean Born charges, since their principal values run from 1.98 to 5.98 for Mn and from −5.19 to −1.33 for O."]}, "run_times": {"this_property": ["r²SCAN+U finite-difference Γ-point phonons with their ground state (40 atoms, 36 k-points, spin-polarised): 2.2 h on 16 vCPUs (Intel Xeon).", "r²SCAN+U single point with Berry-phase polarisation, 3 runs (40 atoms, 75 k-points, spin-polarised): 34 to 45 s each on one H100 GPU, summing to 2.0 min.", "r²SCAN+U single point with Berry-phase polarisation, 34 runs (40 atoms, 75 k-points, spin-polarised): 4.0 to 17 min each on 16 vCPUs, summing to 6.1 h.", "HSE06 single point (40 atoms, 9 k-points, spin-polarised): 8.2 min on 16 vCPUs (Intel Xeon).", "HSE06 DFPT permittivity and Born charges with their ground state (40 atoms, 9 k-points, spin-polarised): 48 min on 32 vCPUs (AMD EPYC).", "PBEsol+U single point (40 atoms, 16 k-points, spin-polarised): 85 s on 4 vCPUs (AMD EPYC).", "PBEsol+U single point (40 atoms, 80 k-points, spin-polarised): 1.9 min on 16 vCPUs (Intel Xeon).", "PBEsol+U single point with band energies, 2 runs (40 atoms, 80 k-points, spin-polarised): 4.5 min (bands at 53 k-points) and 5.9 min (bands at 40 k-points) on 16 vCPUs.", "PBEsol+U DFPT permittivity and Born charges with their ground state (40 atoms, 9 k-points, spin-polarised): 88 min on 4 vCPUs (AMD EPYC 7R43).", "PBEsol+U DFPT permittivity and Born charges with their ground state (40 atoms, 36 k-points, 48-point k-mesh for the field's response in a reduced basis, spin-polarised): 15 min on 32 vCPUs (Intel Xeon).", "Together these used 179 vCPU-hours and 2.0 min of an H100."]}}